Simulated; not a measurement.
{"film": "amorphous In–Ga oxide (In:Ga = 1:5)", "defect": "an oxygen vacancy", "method": "Plane-wave PAW DFT in VASP 6.6.1, with the potentials In_d, Ga_d_GW, Zn, O and H, at 450 eV, in a periodic amorphous cell of about 72 metal atoms, made self-consistent at the one k-point (¼, ¼, ¼). Each run begins with a rough one in PBEsol, which in a charged cell gives a BRMIX warning, as it starts from neutral atoms. Every run is a single point at a structure that r²SCAN relaxed in our DFT code, in a cell that a learned potential had quenched. A defect's structure is a minimum from a search about one site. It needn't be the lowest there, nor its charge the stable one. The cell has one defect for about 100 O, and a uniform background cancels any charge. Its O are matched to the perfect film's by the least movement, which also names any vacant site, and a distance from the defect is from the nearest of that site and its H. r²SCAN and LAK are meta-GGAs, and HSE06 is a screened hybrid. A quadrupole coupling, as NMR sees it, is C_Q = eQV_zz/h, where V_zz is the largest principal value in size of the electric field gradient at the nucleus, with the atoms at rest and no spin. η is that tensor's asymmetry, from 0 to 1, and near 1 the sign of C_Q means little. Q is 2.85783 for ²H, −25.58 for ¹⁷O, 772 for ¹¹⁵In, 107 for ⁷¹Ga and 122 for ⁶⁷Zn, in mb (Pyykkö, Mol. Phys. 116, 1328, 2018), the last good to 8%. The cores are frozen, so their polarisation is left out. The atoms described are any H, any hydroxyl's O, the nearest metal to any H on metal and, where electrons are trapped, the nearby metal or pair of metals whose spheres gain most s electrons in r²SCAN. Beside an H, those must also match the metals that hold the electrons in our DFT code. If that leaves no O or no metal, the most changed one is added, which is that within 4 Å whose 1s level the defect moves most, up or down. In, Ga and Zn count as bonded to O within 2.65, 2.35 and 2.5 Å, and to H within 2.45, 2.2 and 2.25, and H to O within 1.3.", "film's_making": "The film is modelled by 8 cubic, periodic and stoichiometric cells of 180 atoms, with no surface and no hydrogen of their own. A learned potential cooled each from a melt, at 10 K/ps from 1,900 to 700 K, at no pressure. r²SCAN relaxed the cells to zero pressure, though a cube keeps a shear stress of about 1 GPa, and aged them: it put a vacancy (neutral, and +2) or a proton at each O, or a hydride beside each metal atom, relaxed, undid that and relaxed again, and kept any form that was over 0.04 eV lower with no O–O or metal–metal bond. A wider search can still find lower ones. A sputtered or ALD film isn't made so, and its structure may differ.", "known_errors": "Against PySCF's r²SCAN with all electrons in 11 small molecules, the gradients at In, Ga and Zn were on average 10 to 12% too small with the usual potentials, and 2 to 4% with semicore ones, which free the next s and p shells. With either they were about 4% too small at O, and 3% too large at H. In four cells of amorphous InGaZnO₄, semicore potentials raised In's by 10%, Ga's by 9% and Zn's by 4%. No value here is corrected for that. In five defects' cells with the usual potentials, a cutoff of 600 eV or four k-points moved an element's in r²SCAN by under 1% on average. No larger cell was tried, and no second code has repeated a film.", "lab_check": "Against seven measured couplings of Zn, Ga and O in crystalline oxides and hydroxides, r²SCAN's median miss was 20%, which misses our bar of 15%, LAK's 20% and HSE06's 18%. r²SCAN's were 20 to 26% too small at three Ga, 43% at the one Zn, and up to 17% too large at three O. With semicore potentials, which we tried afterwards, its median miss was 18%. We found none at In or H, or in a film.", "series": "Quadrupole couplings: oxygen vacancies in amorphous In–Ga oxide (In:Ga = 1:5)", "cell": {"name": "cell 6, site 141", "atoms_with_no_defect": "In12 Ga60 O108", "side_Å": 13.13, "film's_density_g/cm³": 5.5}, "charge": "0", "metals_about_the_vacant_site_in_the_perfect_film": "InGa2", "atoms_within_4_Å_of_the_defect_or_described_below,_by_their_numbers_in_this_cell,_xyz_in_Å": "the vacant site: 0.00 0.00 0.00; Ga 14: 0.95 1.07 0.05; In 2: -1.58 -0.14 0.59; O 126: 2.01 -0.16 1.27; Ga 20: 1.63 -1.91 0.74; O 152: 2.03 0.96 -1.61; O 167: -0.56 2.51 1.04; O 156: 1.46 -2.10 -1.09; O 102: -2.49 -0.39 -1.39; O 79: -1.08 2.14 -1.73; O 132: -1.42 0.34 2.66; O 80: 0.34 -2.96 1.44; O 96: 2.02 2.60 0.52; Ga 32: -0.59 1.97 2.80; O 118: -1.26 -3.12 -1.00; Ga 49: -2.18 0.99 -2.57; O 128: -2.46 -2.16 1.34; In 4: 2.79 -0.95 -2.18; Ga 19: 0.40 -3.44 -1.74; Ga 52: -2.68 -2.17 -1.79; Ga 12: -1.36 -3.58 0.82; O 112: -3.77 0.22 1.15", "about_this_form": ["The film doesn't go back once this defect is undone, so its changes include a lasting rearrangement."], "nuclei": [{"nucleus": "¹⁷O of atom 126", "is": "the most changed O within 4 Å", "neighbours_(and_how_many_O_each_metal_has)": "Ga at 1.87 Å (4 O), Ga at 1.90 Å (4 O), Ga at 2.03 Å (4 O)", "from_the_defect_Å": 2.38, "in_the_perfect_film": "Ga at 1.78 Å (4 O), Ga at 1.79 Å (4 O)", "moved_from_there_Å": 0.38, "in_the_perfect_film_in_r²SCAN": {"C_Q_MHz": -4.86, "η": 0.86}, "C_Q_MHz": {"r²SCAN": 5.23, "LAK": 4.93, "HSE06": 5.39}, "η": {"r²SCAN": 0.55, "LAK": 0.54, "HSE06": 0.52}}, {"nucleus": "⁷¹Ga of atom 14", "is": "a metal with a share of the trapped electrons", "neighbours": "O at 1.93, 1.98, 2.03 and 2.31 Å; nearest metal In at 2.86 Å", "from_the_defect_Å": 1.43, "in_the_perfect_film": "O at 1.84, 1.91, 1.95, 1.98 and 2.10 Å; nearest metal In at 3.05 Å", "moved_from_there_Å": 0.93, "s_electrons_gained_in_r²SCAN": 0.12, "in_the_perfect_film_in_r²SCAN": {"C_Q_MHz": -14.4, "η": 0.74}, "C_Q_MHz": {"r²SCAN": -23.6, "LAK": -25.2, "HSE06": -24.4}, "η": {"r²SCAN": 0.47, "LAK": 0.45, "HSE06": 0.47}}, {"nucleus": "¹¹⁵In of atom 2", "is": "a metal with a share of the trapped electrons", "neighbours": "O at 2.13, 2.20, 2.29 and 2.32 Å; nearest metal Ga at 2.86 Å", "from_the_defect_Å": 1.69, "in_the_perfect_film": "O at 2.07, 2.09, 2.11, 2.15 and 2.16 Å; nearest metal In at 3.19 Å", "moved_from_there_Å": 0.39, "s_electrons_gained_in_r²SCAN": 0.11, "in_the_perfect_film_in_r²SCAN": {"C_Q_MHz": 330, "η": 0.13}, "C_Q_MHz": {"r²SCAN": 376, "LAK": 376, "HSE06": 396}, "η": {"r²SCAN": 0.17, "LAK": 0.2, "HSE06": 0.19}}], "other_atoms_within_4_Å": {"columns": "the atom (and its neighbours), its distance from the defect in Å, C_Q in MHz in the perfect film in r²SCAN, the same here in r²SCAN, LAK and HSE06, and η here in r²SCAN", "rows": ["Ga 20 (4 O) 2.61 -20.3 -17.0 -17.2 -17.7 0.53", "O 152 (InGa2) 2.76 5.14 4.53 4.18 4.76 0.49", "O 167 (Ga3) 2.78 4.41 4.68 4.36 4.83 0.74", "O 156 (InGa2) 2.78 5.99 5.68 5.23 5.95 0.35", "O 102 (InGa2) 2.88 5.74 5.25 4.82 5.46 0.54", "O 79 (Ga2, was Ga3) 2.95 6.62 -6.21 -5.85 -6.45 0.45", "O 132 (InGa2) 3.04 4.57 4.65 4.31 4.78 0.42", "O 80 (Ga3) 3.31 5.05 5.02 4.64 5.28 0.55", "O 96 (InGa2) 3.33 5.26 5.95 5.55 6.21 0.21", "Ga 32 (4 O) 3.47 13.0 11.7 11.6 12.0 0.76", "O 118 (Ga3) 3.51 5.29 5.39 5.02 5.58 0.19", "Ga 49 (4 O) 3.51 -10.0 16.5 16.6 17.5 0.87", "O 128 (In2Ga2) 3.54 3.93 3.66 3.44 3.84 0.13", "In 4 (5 O) 3.67 -282 162 160 169 0.52", "Ga 19 (4 O) 3.87 -17.8 -14.7 -14.6 -15.2 0.49", "Ga 52 (4 O) 3.89 -15.6 14.3 14.3 15.0 0.90", "Ga 12 (5 O) 3.92 13.0 16.5 16.4 17.0 0.14", "O 112 (In2Ga) 3.95 5.23 5.25 4.95 5.43 0.31"]}, "run_times": ["r²SCAN ground state, with core levels and field gradients, in VASP, 2 runs (179 to 180 atoms): 706 to 748 s each on 16 vCPUs (Intel Xeon).", "LAK ground state, with core levels and field gradients, in VASP (179 atoms): 857 s on 16 vCPUs (AMD EPYC).", "HSE06 ground state, with core levels and field gradients, in VASP (179 atoms): 4,204 s on 16 vCPUs (AMD EPYC)."]}